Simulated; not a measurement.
{"property": "how strain changes a hop's barrier", "host": "SiGe ordered as zinc blende", "formula": "SiGe", "defect": "an interstitial H", "symbol": "H_i", "method": "Plane-wave PAW DFT, in a supercell of 256 sites with one k-point away from Γ, Gaussian smearing of 0.01 eV and no symmetry, at 0 K and without vibrations, dispersion or spin–orbit coupling. The starts are the lowest form and the highest saddle of the lowest path for long-range travel that a search with elastic bands had found in r²SCAN, without strain and with an older build. r²SCAN relaxed the atoms to 0.005 eV/Å without strain, and to 0.01 at each strain of the series. The saddle, to twice those forces, came from a minimum-mode search that tested its curvature and order once but not its ends, and was mostly followed by relaxations across that mode and our own Newton steps along it. HSE06 and PBEsol each moved the atoms again, without strain. Each method has its own lattice and elastic constants, and its cutoff's middle is 570 eV in r²SCAN, 510 eV in HSE06 and 510 eV in PBEsol. Each relaxed cell was searched for lower electronic states. A strained one starts from the unstrained structure and magnetic order, so another form may come lower under strain. Dipoles come from the stress less the perfect supercell's, averaged over the defect's own symmetry. Charged formation energies have Kumagai and Oba's correction, with r²SCAN's static permittivity and its slope in the strain. Their dipoles take the band edge's own slope, in place of the program's estimated offset. A barrier is a plain difference of energies.", "known_error": "This kind missed its check against measurements. The main methods missed five measured migration volumes, all small, by 93% of their mean size on average. Only one was in a host with a gap, germanium, where r²SCAN has the right sign but over twice the size. No saddle's anisotropy was checked. A migration volume can depend on the supercell's size, mostly in oxides and Ge. In r²SCAN a larger supercell changed 13 of 77 migration volumes by over 10% and 0.5 Å³, with a median of 19% among those. Ten of them were among the 32 in oxides, and two among the five in Ge.", "definitions": "Strain and stress are positive in tension. The conventional cell's a lies along x and its b in the plane of x and y, and tensors are listed as xx, yy, zz, yz, xz and xy. The elastic dipole is minus the formation energy's slope in the strain, with the atoms' chemical potentials fixed. The relaxation volume is that energy's slope in the pressure, where 1 Å³ is 6.24 meV/GPa. It's the crystal's change of volume at a fixed number of sites. An atom's listed neighbours are only its nearest, and may leave out bonds that are over about a tenth longer. A charged defect's values depend on where its electrons go, and have the Fermi level tied to the valence band's top unless they name the conduction band. Where a strain splits either edge, dipoles and slopes take its mean. The barrier is the saddle's energy over the lowest form's, which needn't lie beside it, and leaves out the defect's formation. The migration dipole is the saddle's less the mean over the lowest form's orientations, and a positive migration volume means that pressure raises the barrier. Under biaxial strain the crystal is a film on the named plane with a free face, and under uniaxial stress a bar along the named direction with free sides, both by linear elasticity. Slopes are for the printed orientation under each equivalent plane or direction. The series takes at each sign the one that lowers the energy most, as if the defect could turn, and does so for the form and the saddle separately, so it gives the easiest copy of this hop, which needn't be enough for long-range travel. The barrier's slopes hold only while a strain splits the lowest form's orientations by less than kT.", "notes": ["This charge needn't be the stable one at a given Fermi level.", "The series has no value for the saddle at a biaxial strain of +1%, a biaxial strain of +2% and a uniaxial strain of +1%, since the search left this saddle."], "host_crystal": {"space_group": "F-43m", "a_b_c_Å": {"r²SCAN": [5.547, 5.547, 5.547], "HSE06": [5.551, 5.551, 5.551], "PBEsol": [5.54, 5.54, 5.54]}, "volume_per_atom_Å3": {"r²SCAN": 21.33, "HSE06": 21.38, "PBEsol": 21.25}, "bulk_modulus_GPa": {"r²SCAN": 84, "HSE06": 85, "PBEsol": 81}, "elastic_constants_in_r²SCAN_GPa": {"C11": 149, "C12": 52, "C44": 77}, "band_gap_eV": {"r²SCAN": 0.77, "HSE06": 1.1, "PBEsol": 0.46}, "gap_under_pressure_meV_per_GPa": {"r²SCAN": -17.6, "HSE06": -17.4, "PBEsol": -19.4}}, "lowest_form": {"charge": -1, "net_spin_μB": 0, "structure_in_r²SCAN": {"point_group_within_0.04_Å": "3m", "in_words": "One H lies between the sites, with 1 Si at 1.61 Å. The host's other largest moves are Si by 0.46 Å.", "nearest_atoms_Å": ["H 0.00 0.00 0.00", "Si -0.93 -0.93 0.93"]}, "Bader_charges_and_volumes_in_r²SCAN": "H -0.64 e and 7.0 Å³; the perfect host's Ge -0.35 e and 23.4 Å³; the perfect host's Si +0.35 e and 19.2 Å³", "elastic_dipole_eV": {"r²SCAN": [0.9, 0.9, 0.9, 0.7, 0.7, -0.7], "HSE06": [0.8, 0.8, 0.8, 0.6, 0.6, -0.6], "PBEsol": [0.2, 0.2, 0.2, 0.6, 0.6, -0.6]}, "relaxation_volume_Å3": {"r²SCAN": 1.6, "HSE06": 1.4, "PBEsol": 0.4}, "relaxation_volume_with_the_Fermi_level_at_the_conduction_band_Å3": {"r²SCAN": 4.4, "HSE06": 4.2, "PBEsol": 3.5}}, "saddle": {"charge": -1, "net_spin_μB": 0, "structure_in_r²SCAN": {"point_group_within_0.04_Å": "3m", "in_words": "One H lies between the sites, with 3 Ge at 2.27 Å and 3 Si at 2.34 Å.", "nearest_atoms_Å": ["H 0.00 0.00 0.00", "Ge -0.87 -0.87 -1.91", "Ge 1.91 -0.87 0.87", "Ge -0.87 1.91 0.87", "Si 0.53 -2.21 -0.53", "Si 0.53 0.53 2.21", "Si -2.21 0.53 -0.53"]}, "Bader_charges_and_volumes_in_r²SCAN": "H -0.38 e and 6.8 Å³", "elastic_dipole_eV": {"r²SCAN": [0.7, 0.7, 0.7, 2.6, 2.6, -2.6], "HSE06": [0.8, 0.8, 0.8, 2.6, 2.6, -2.6], "PBEsol": [0.4, 0.4, 0.4, 2.5, 2.5, -2.5]}, "relaxation_volume_Å3": {"r²SCAN": 1.4, "HSE06": 1.5, "PBEsol": 0.9}, "relaxation_volume_with_the_Fermi_level_at_the_conduction_band_Å3": {"r²SCAN": 4.2, "HSE06": 4.2, "PBEsol": 4.0}}, "hop": {"largest_moves_between_its_ends": "H by (1.0, 1.4, -1.3) Å", "barrier_eV": {"r²SCAN": 0.86, "HSE06": 0.87, "PBEsol": 0.75}, "migration_dipole_eV": {"r²SCAN": [-0.1, -0.1, -0.1, 2.6, 2.6, -2.6], "HSE06": [0.0, 0.0, 0.0, 2.6, 2.6, -2.6], "PBEsol": [0.2, 0.2, 0.2, 2.5, 2.5, -2.5]}, "migration_volume_Å3": {"r²SCAN": -0.3, "HSE06": 0.0, "PBEsol": 0.5}, "slopes_of_the_barrier": {"meV_per_%_of_biaxial_strain": {"(0 0 1), (0 1 0), (1 0 0)": {"r²SCAN": 2, "HSE06": 0, "PBEsol": -3}}, "meV_per_%_of_strain_under_uniaxial_stress": {"[1 1 0], [1 0 -1], [0 1 -1]": {"r²SCAN": 28, "HSE06": 27, "PBEsol": 24}, "[1 -1 0], [0 1 1], [1 0 1]": {"r²SCAN": -26, "HSE06": -27, "PBEsol": -27}}}, "classical_rates_with_an_assumed_prefactor_of_1e13_per_s": {"at_400_°C": {"log10_of_hops_per_s": {"r²SCAN": 6.6, "HSE06": 6.5, "PBEsol": 7.4}, "factor_at_1_GPa_of_pressure": {"r²SCAN": 1.0, "HSE06": 1.0, "PBEsol": 0.95}, "range_of_the_methods_in_decades": 0.9}, "at_1000_°C": {"log10_of_hops_per_s": {"r²SCAN": 9.6, "HSE06": 9.5, "PBEsol": 10.0}, "factor_at_1_GPa_of_pressure": {"r²SCAN": 1.0, "HSE06": 1.0, "PBEsol": 0.97}, "range_of_the_methods_in_decades": 0.5}}}, "agreement_of_the_methods": "Each of the defect's volumes and slopes has 3 methods. Of the 6 that aren't close to zero, they agree on every sign, and their range is a median 17% of the largest size.", "series_in_r²SCAN": {"hydrostatic_pressure": {"volume_change_%": [-1.5, 0.0, 1.5], "pressure_GPa": [1.31, 0.0, -1.22], "lowest_form": {"mean_distance_from_H_to_its_1_nearest_Si_Å": [1.62, 1.614, 1.608]}, "saddle": {"mean_distance_from_H_to_its_3_nearest_Ge_Å": [2.264, 2.272, 2.28]}, "barrier_eV": [0.859, 0.86, 0.863]}, "biaxial_strain_on_(0 0 1)_unless_another_is_named": {"strain_%": [-2.0, -1.0, 0.0, 1.0, 2.0], "stress_GPa": [-3.53, -1.7, 0.0, 1.59, 3.06], "volume_change_per_unit_strain": 1.3, "lowest_form": {"mean_distance_from_H_to_its_1_nearest_Si_Å": [1.624, 1.619, 1.614, 1.609, 1.604]}, "saddle": {"mean_distance_from_H_to_its_3_nearest_Ge_Å": [2.268, 2.267, 2.272, null, null]}, "barrier_eV": [0.829, 0.85, 0.86, null, null]}, "uniaxial_stress_along_[1 1 0]_unless_another_is_named": {"strain_%": [-1.0, 0.0, 1.0], "stress_GPa": [-1.63, 0.0, 1.55], "volume_change_per_unit_strain": 0.63, "lowest_form": {"direction": ["[1 1 0]", null, "[1 -1 0]"], "mean_distance_from_H_to_its_1_nearest_Si_Å": [1.617, 1.614, 1.612]}, "saddle": {"mean_distance_from_H_to_its_3_nearest_Ge_Å": [2.27, 2.272, null]}, "barrier_eV": [0.84, 0.86, null]}}, "run_times": ["r²SCAN relaxation and search for lower states of the perfect supercell, in the DFT code (256 atoms): 176 s on 32 vCPUs (AMD EPYC).", "r²SCAN relaxation and search for lower states, in the DFT code (257 atoms): 219 s on 32 vCPUs (AMD EPYC).", "r²SCAN relaxations and searches for lower states under strain of the perfect supercell, in the DFT code, 4 runs (256 atoms): 311 to 582 s each on 32 vCPUs (AMD EPYC).", "r²SCAN relaxations and searches for lower states under strain, in the DFT code (257 atoms): 1,330 s on 32 vCPUs (AMD EPYC).", "r²SCAN saddle search and search for lower states, in the DFT code (257 atoms): 801 s on 32 vCPUs (AMD EPYC).", "r²SCAN saddle searches and searches for lower states under strain, in the DFT code (257 atoms): 5,892 s on 32 vCPUs (AMD EPYC).", "HSE06 relaxation and search for lower states of the perfect supercell, in the DFT code (256 atoms): 78 s on one H200.", "HSE06 relaxation and search for lower states, in the DFT code (257 atoms): 91 s on one H100.", "HSE06 saddle search and search for lower states, in the DFT code (257 atoms): 93 s on one H200.", "PBEsol relaxation and search for lower states of the perfect supercell, in the DFT code (256 atoms): 104 s on 32 vCPUs (AMD EPYC).", "PBEsol relaxation and search for lower states, in the DFT code (257 atoms): 146 s on 32 vCPUs (AMD EPYC).", "PBEsol saddle search and search for lower states, in the DFT code (257 atoms): 140 s on 32 vCPUs (AMD EPYC)."]}